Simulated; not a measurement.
{"formula": "CsNa2I3", "space_group": "Immm", "property": "spin–orbit splittings at the band edges", "method": {"name": "r²SCAN with spin–orbit coupling", "program": "dft", "known_error": "In our tests on 11 semiconductors with no atom heavier than tellurium, r²SCAN's split-off energies were typically 5% under the measured ones (in Carrier and Wei, arXiv:cond-mat/0403409), while its gaps are usually too narrow, and its spin splittings have had only one test against measurement (Sakano et al., arXiv:1205.3005)."}, "notes": ["The bands, and so the gap, were made self-consistent with spin–orbit coupling, with no atom moved.", "The crystal has an inversion, which with time reversal keeps every level twofold, so no band's spins are split.", "The remaining notes are on the crystal's structure and ground state.", "The gap of a halide in r²SCAN+rVV10 is typically 25 to 35% too narrow, by our tests.", "With spin–orbit coupling a gap in r²SCAN+rVV10 is usually too narrow, so it needn't be nearer the real one than the gap without."], "values": {"r²SCAN_gap_without_the_coupling_eV": 4.25, "r²SCAN_gap_with_the_coupling_eV": 4.0, "valence_top_at": "Γ", "conduction_bottom_at": "Γ", "valence_spin_splitting_meV": 0, "valence_spin_splitting_coefficient_α_eV_Å": 0, "conduction_spin_splitting_meV": 0, "conduction_spin_splitting_coefficient_α_eV_Å": 0}, "structure": {"cell": {"a": 4.824, "b": 6.341, "c": 16.285}, "sites": [["Cs", "2a", 0, 0, 0], ["Na", "4i", 0, 0, 0.3111], ["I", "2c", 0.5, 0.5, 0], ["I", "4j", 0.5, 0, 0.1909]], "relaxed_in": "r²SCAN+rVV10", "starting_structure": "a calculated one, made by putting other elements into a structure from the Materials Project or the Crystallography Open Database and relaxing it with the learned potential PET-OMat"}, "ground_state": {"method": "r²SCAN+rVV10", "program": "dft", "energy_above_hull_meV_per_atom": 37, "magnetic_order": "none"}, "notes_on_the_results": {"notes": ["Without the coupling, neither edge is a threefold level that lies clear of the other bands, so no split-off energy is given."]}, "run_times": {"this_property": ["r²SCAN single point, 2 runs (6 atoms): 8 s (48 k-points) and 13 s (200 k-points) on 4 vCPUs (Intel Xeon).", "r²SCAN single point with band energies, 2 runs (6 atoms, 48 k-points): 12 s (bands at 4 k-points) and 15 s (bands at 62 k-points) on 4 vCPUs (Intel Xeon).", "r²SCAN+SOC single point with band energies (6 atoms, 48 k-points, with a search for the band edges over many further k-points): 21 s on 16 vCPUs (Intel Xeon).", "Together these used 8.8 vCPU-minutes."]}}